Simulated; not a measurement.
{"material": "amorphous Si₉₅Y₅ oxynitride with 81% N", "family": "silicate glasses and oxynitrides", "design": {"base": "Si", "second": "Y", "second_percent": 5, "third": null, "third_percent": 0, "fourth": null, "fourth_percent": 0, "nitrogen": 81}, "nominal_atomic_percent": {"N": 47.33, "O": 11.1, "Si": 39.49, "Y": 2.08}, "method": "One cell of this glass, which learned potentials quenched from the melt and DFT then relaxed. One cell's values scatter about the glass's. Springs kept the hot anions from pairing. So fast a quench leaves more disorder than a real glass has, and the composition may really crystallise or unmix. VASP then calculated the cells in r²SCAN+rVV10 at one k-point, without spin. A cell counts as relaxed if no force is over 0.15 eV/Å. A learned potential proposes how the ions follow a strain or a field, and directions in which it slides are pinned. That can leave one cell's modulus a fifth too high. The moduli are Voigt's averages, an upper bound. Neighbours are counted within 1.32 times the cation's usual distance to its three nearest anions, and their means are over the cations. The mean bond length averages each kind of bond's median. The formation energy is from the elements' crystals and molecules, whose runs had their own cutoff and k-meshes, with no correction. The electrons' responses are plain r²SCAN's. The spectrum is of independent electrons on a finer mesh, with the empty bands raised by HSE06's shift. Tauc's line is fitted where α is 30,000 to 200,000 per cm, and no gap is given where it ends well below the cells' lowest transitions. The index is at 633 nm, from ε∞ in a finite field, with that spectrum's dispersion.", "check_against_measurements": {"summary": "Against measurements on dense films and bulk glasses of oxides and oxynitrides, this method's mean error, and its root-mean-square error in a change, were: density 1% low and 5% (45 cases); Young's modulus 18% low and 21% (29 cases); index 1% high and 3% (34 cases); dielectric constant κ 3% low and 37% (76 cases); Tauc gap 13% low and 23% (31 cases, and 1 with no value). Over amorphous materials of all sorts, they were 1% high and 2% for 50 bond lengths, and 1% high and 13% for 53 coordination numbers. No formation energy or thermal conductivity was compared.", "properties": {"density": {"bar": "met", "least_change_taken_as_resolved": "12%"}, "Young's modulus": {"bar": "missed, with an error in a change of 21% (23% among films), against a bar of 11% and 64% for predicting no change", "least_change_taken_as_resolved": "26%"}, "refractive index": {"bar": "missed, with an error in a change of 4.1% among films, against a bar of 3.5% and 19% for predicting no change", "least_change_taken_as_resolved": "7%"}, "dielectric constant κ": {"bar": "missed, with an error in a change of 37% (45% among films), against a bar of 15% and 90% for predicting no change", "least_change_taken_as_resolved": "45%"}, "Tauc gap": {"bar": "missed, with an error in a change of 23%, against a bar of 9% and 39% for predicting no change", "least_change_taken_as_resolved": "26%"}, "mean bond length": {"bar": "missed, with an error in a change of 2.7% among films, against a bar of 2% and 22% for predicting no change", "least_change_taken_as_resolved": "4%"}, "mean coordination number": {"bar": "missed, with an error in a change of 13% (15% among films), against a bar of 10% and 69% for predicting no change", "least_change_taken_as_resolved": "17%"}}}, "atoms_in_the_cell": {"N": 48, "O": 11, "Si": 40, "Y": 2}, "density_g_per_cm3": 3.16, "youngs_modulus_gpa": 235.166, "mean_coordination": 4.119, "mean_bond_length_angstrom": 1.775, "formation_energy_ev_per_atom": -1.406, "bulk_modulus_gpa": 166.184, "shear_modulus_gpa": 93.014, "failures": [], "structure_from_the_learned_potential": {"cubic_cell_side_angstrom": 10.421, "positions_angstrom": {"N": [[0.358, 3.515, 0.991], [0.682, 5.527, 3.066], [5.298, 0.942, 0.754], [9.479, 0.673, 2.851], [9.886, 3.308, 3.829], [2.468, 7.463, 3.994], [8.338, 6.666, 5.077], [8.753, 8.693, 7.315], [2.87, 9.639, 9.833], [5.072, 3.465, 2.106], [6.642, 8.974, 0.711], [5.237, 6.468, 1.28], [0.909, 9.876, 4.61], [5.971, 8.906, 5.814], [3.165, 7.996, 7.365], [8.852, 4.209, 9.686], [8.497, 9.319, 4.711], [1.759, 4.747, 5.282], [7.787, 3.135, 2.003], [8.433, 3.375, 6.935], [3.991, 1.301, 3.282], [3.449, 4.97, 3.152], [9.499, 5.921, 7.613], [7.233, 2.551, 4.436], [10.266, 8.212, 2.753], [2.034, 2.782, 2.494], [0.047, 6.3, 0.506], [4.316, 9.072, 1.91], [5.727, 3.275, 7.097], [2.168, 1.811, 5.539], [1.49, 10.148, 7.431], [0.706, 7.798, 8.715], [3.115, 3.62, 7.394], [1.487, 5.009, 9.354], [5.076, 10.054, 8.407], [9.922, 1.112, 5.779], [7.519, 10.133, 9.228], [1.021, 1.302, 10.083], [6.348, 5.194, 3.488], [2.766, 7.2, 0.322], [4.341, 5.112, 9.22], [9.512, 0.996, 8.278], [1.665, 9.629, 1.981], [9.622, 9.768, 0.343], [6.831, 5.502, 8.195], [7.133, 0.834, 6.768], [6.248, 3.26, 9.994], [3.258, 2.92, 10.322]], "O": [[8.583, 1.742, 0.239], [6.577, 7.825, 3.262], [0.534, 3.186, 7.15], [6.231, 10.299, 3.321], [0.371, 7.78, 6.051], [4.215, 3.112, 4.867], [4.905, 7.708, 9.3], [8.48, 7.541, 9.68], [4.525, 0.699, 6.021], [4.621, 5.518, 5.895], [8.528, 6.219, 2.333]], "Si": [[6.623, 3.528, 3.155], [8.745, 2.274, 3.204], [5.7, 8.065, 1.763], [2.179, 5.827, 3.983], [10.31, 9.74, 1.898], [4.944, 5.29, 2.487], [9.698, 0.062, 4.438], [4.923, 0.24, 2.356], [9.1, 8.053, 5.747], [8.361, 4.822, 8.114], [4.288, 6.503, 10.245], [1.885, 3.397, 6.242], [5.998, 10.236, 9.962], [8.141, 8.973, 10.315], [1.351, 6.694, 9.893], [9.673, 2.189, 7.072], [7.557, 6.406, 3.621], [10.127, 6.623, 2.15], [7.065, 2.533, 6.242], [4.422, 4.016, 6.319], [3.578, 3.185, 3.077], [9.719, 0.904, 9.961], [5.689, 10.294, 6.772], [2.927, 4.146, 9.02], [1.495, 8.288, 7.246], [8.267, 10.334, 7.725], [2.833, 8.883, 1.012], [4.927, 2.618, 0.494], [1.729, 0.14, 9.06], [3.859, 8.857, 8.624], [1.762, 2.525, 0.777], [7.872, 3.183, 0.276], [6.813, 9.21, 4.39], [1.437, 8.632, 3.519], [3.712, 1.473, 4.925], [0.599, 3.816, 2.702], [1.147, 0.52, 5.907], [10.405, 4.696, 10.272], [5.832, 4.27, 8.641], [9.443, 7.426, 8.355]], "Y": [[5.483, 7.022, 7.009], [9.932, 5.004, 5.472]]}}, "structure_relaxed_by_dft": {"cubic_cell_side_angstrom": 10.414, "positions_angstrom": {"N": [[0.343, 3.513, 1.007], [0.676, 5.536, 3.081], [5.293, 0.937, 0.757], [9.477, 0.673, 2.846], [9.87, 3.311, 3.837], [2.475, 7.472, 3.986], [8.332, 6.665, 5.068], [8.769, 8.7, 7.31], [2.88, 9.639, 9.826], [5.069, 3.46, 2.105], [6.646, 8.978, 0.716], [5.245, 6.464, 1.27], [0.91, 9.865, 4.609], [5.968, 8.898, 5.802], [3.172, 7.983, 7.363], [8.837, 4.197, 9.676], [8.492, 9.308, 4.694], [1.777, 4.751, 5.286], [7.778, 3.14, 2.001], [8.422, 3.383, 6.915], [3.993, 1.303, 3.279], [3.45, 4.98, 3.151], [9.481, 5.92, 7.61], [7.218, 2.544, 4.425], [10.264, 8.215, 2.738], [2.038, 2.81, 2.508], [0.044, 6.286, 0.511], [4.316, 9.057, 1.911], [5.715, 3.262, 7.088], [2.161, 1.804, 5.545], [1.484, 10.129, 7.433], [0.714, 7.775, 8.71], [3.112, 3.614, 7.396], [1.478, 4.988, 9.358], [5.078, 10.056, 8.399], [9.911, 1.106, 5.776], [7.519, 10.127, 9.216], [1.018, 1.307, 10.088], [6.343, 5.188, 3.487], [2.765, 7.188, 0.316], [4.33, 5.107, 9.216], [9.503, 1.018, 8.269], [1.67, 9.632, 1.97], [9.628, 9.766, 0.326], [6.816, 5.494, 8.181], [7.126, 0.835, 6.755], [6.237, 3.251, 9.988], [3.25, 2.913, 10.33]], "O": [[8.572, 1.736, 0.245], [6.571, 7.816, 3.258], [0.526, 3.195, 7.129], [6.237, 10.29, 3.31], [0.373, 7.756, 6.048], [4.188, 3.108, 4.86], [4.91, 7.705, 9.296], [8.478, 7.541, 9.674], [4.506, 0.679, 6.013], [4.623, 5.51, 5.891], [8.519, 6.214, 2.329]], "Si": [[6.61, 3.522, 3.151], [8.738, 2.276, 3.197], [5.702, 8.06, 1.756], [2.19, 5.834, 3.983], [10.308, 9.746, 1.883], [4.939, 5.294, 2.484], [9.693, 0.06, 4.435], [4.921, 0.235, 2.354], [9.096, 8.049, 5.742], [8.348, 4.82, 8.11], [4.287, 6.497, 10.233], [1.89, 3.394, 6.239], [5.999, 10.237, 9.954], [8.138, 8.974, 10.307], [1.348, 6.675, 9.887], [9.658, 2.198, 7.057], [7.549, 6.397, 3.617], [10.118, 6.62, 2.15], [7.053, 2.531, 6.23], [4.414, 4.007, 6.316], [3.583, 3.194, 3.093], [9.71, 0.912, 9.947], [5.684, 10.283, 6.761], [2.921, 4.129, 9.024], [1.503, 8.274, 7.245], [8.266, 10.336, 7.712], [2.837, 8.871, 1.006], [4.916, 2.612, 0.499], [1.742, 0.156, 9.059], [3.866, 8.857, 8.614], [1.753, 2.527, 0.797], [7.858, 3.176, 0.276], [6.811, 9.205, 4.382], [1.441, 8.635, 3.508], [3.695, 1.456, 4.919], [0.595, 3.821, 2.716], [1.141, 0.511, 5.913], [10.386, 4.682, 10.269], [5.817, 4.261, 8.634], [9.445, 7.424, 8.352]], "Y": [[5.48, 7.017, 6.996], [9.943, 5.012, 5.482]]}}, "run_times": ["melt and quench on the learned potential PET-MAD-S 1.6 (with VASP's single points, to correct its pressure), 6 runs (99 to 101 atoms): 6,646 to 6,869 s each on 4 vCPUs (AMD EPYC).", "r²SCAN+rVV10 relaxation in VASP, 6 runs (99 to 101 atoms): 277 to 424 s each on 16 vCPUs (AMD EPYC, Intel Xeon).", "r²SCAN response to a field in VASP, 4 runs (99 to 101 atoms): 569 to 1,382 s each on 16 vCPUs (AMD EPYC, Intel Xeon).", "r²SCAN+rVV10 force constants in VASP, 4 runs (99 to 101 atoms): 339 to 445 s each on 16 vCPUs (AMD EPYC, Intel Xeon).", "r²SCAN+rVV10 elastic constants in VASP, 6 runs (99 to 101 atoms): 504 to 867 s each on 16 vCPUs (AMD EPYC, Intel Xeon).", "HSE06 levels in VASP, 4 runs (99 to 101 atoms): 116 to 256 s each on 16 vCPUs (Intel Xeon).", "r²SCAN optical spectrum in VASP, 4 runs (99 to 101 atoms): 300 to 907 s each on 16 vCPUs (AMD EPYC, Intel Xeon)."]}